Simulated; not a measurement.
{"material": "LaAl₀.₅Y₀.₅O₃/KNbO₃ on KNbO₃(001)", "family": "junctions of perovskite oxides", "design": {"substrate": "KNbO3", "face": "001", "first": "LaAl0.5Y0.5O3", "second": "KNbO3"}, "junction": "LaAl₀.₅Y₀.₅O₃/KNbO₃ on KNbO₃(001)", "structure": "perovskite", "substrate": "KNbO₃", "face": "(001)", "method": {"program": "dft", "version": "0.2.0 for most permittivities and relaxations of superlattices", "settings": "PAW at 520 eV. Each layer is relaxed in r²SCAN as a strained bulk crystal. Its band edges are those of a dielectric-dependent hybrid, which is PBE0 with its share of exact exchange set once to the inverse of the layer's electronic permittivity in r²SCAN. r²SCAN adds the shifts from a finer k-mesh and from spin–orbit coupling. The potentials at the atoms of an r²SCAN superlattice line up the two layers, whose middles are held while the interfaces relax, and the barriers are the mean of its two interfaces'."}, "check_against_measurements": {"summary": "The barrier for holes was compared with five measured junctions (Schafranek et al., 2011; Treske et al., 2015; Baniecki et al., 2017; Kim et al., 2019; Hoffmann et al., 2026), which are too few for a verdict. Two of the five are photoemission values that their authors think 0.3 and 0.4 eV too small, and two more junctions were left out since laboratories disagree. Its mean error was 0.58 eV in a value, more than the measured values' mean size of 0.34 eV, and 0.43 eV in a change between two junctions, which beats predicting no change (0.73 eV) only through one of the five. Two barriers calculated as 1.1 eV were measured as 0.16 and 0.30 eV, and one calculated as −0.54 eV as 0.15 eV. HSE06, which hadn't been chosen beforehand, did better on the same five, with 0.37 eV in a value and 0.16 eV in a change. The barrier for electrons did worse than predicting no change, with a mean error of 1.2 eV on six junctions, whose values were derived from valence offsets and gaps, or from tunnelling fits that their authors call underestimates (Kim et al., 2017 and 2019; Cho et al., 2021). Alloys and the gaps are unchecked.", "properties": {"barrier for holes": {"bar": "missed, with too few cases, an error in a change of 0.43 eV, against a bar of 0.35 and 0.73 for predicting no change, and an error in a value of 0.58 eV, against a bar of 0.17", "least_change_taken_as_resolved": "0.75 eV"}}, "failed": {"barrier for electrons": "an error in a change of 0.83 eV, against a bar of 0.13 and 0.27 for predicting no change"}}, "warnings": "An alloy is one small ordered cell, the interfaces are undoped, and the atoms don't vibrate. Whether a layer could be grown, or would relax its strain, separate or take another structure, is untested. Each bulk layer keeps a centre of inversion, so a ferroelectric is calculated unpolarised. The superlattice's free planes can polarise. In five junctions with a titanate, barring their moves in the plane changed the r²SCAN line-up by up to 0.05 eV. Relaxed in the DFT code's r²SCAN, eleven alloys' lattice constants lay from 0.1% below to 0.8% above the interpolated ones, so an alloy's strains can be out by that much. Two B cations in equal amounts are in rock-salt order, whose gap may be far from a random alloy's. The layers share an AO plane at one interface and a BO₂ plane at the other, and the barriers are the mean of the two. Those planes leave no charge even where the cations' valences differ, so any electron gas is left out.", "definitions": "The barrier for electrons is the second layer's conduction edge less the first's, and that for holes is the first's valence edge less the second's. Of the four methods, the last is the result, and the only one that the check against measurements speaks of. The substrate only sets the lattice in the plane. Strain is positive under tension, against a lattice that in an alloy is interpolated linearly between calculated ones.", "barriers_from_the_first_layer_into_the_second_eV": {"r²SCAN": {"electrons": -3.13, "holes": 0.194}, "HSE06": {"electrons": -3.522, "holes": 0.159}, "dielectric-dependent hybrid": {"electrons": -3.653, "holes": -0.161}, "that hybrid with spin–orbit coupling": {"electrons": -3.693, "holes": -0.163}}, "calculated_alignment": "straddling (type I)", "layers": [{"material": "LaAl₀.₅Y₀.₅O₃", "is_an_ordered_model_of_an_alloy": true, "strains_along_the_cell_vectors_in_the_plane_percent": [-0.53, -0.53], "principal_strains_in_the_plane_percent": [-0.53, -0.53], "strain_along_the_growth_percent": 1.13, "mean_bonds_A": {"Al–O": 1.935, "Y–O": 2.22}, "mean_B_O_B_angles_degrees": {"in the plane": 150.8, "across the plane": 150.0}, "electronic_permittivity_r2scan": 4.36, "share_of_exact_exchange": 0.229, "orbitals_of_the_edges_r2scan": {"valence": {"O 2p": 0.944, "La 5p": 0.025, "La 5d": 0.02, "La 4f": 0.007}, "conduction": {"O 2s": 0.009, "O 2p": 0.02, "Y 4d": 0.18, "La 5d": 0.18, "La 4f": 0.607}}, "gap_eV": {"r²SCAN": 4.884, "HSE06": 6.192, "dielectric-dependent hybrid": 6.747, "that hybrid with spin–orbit coupling": 6.745}, "structure_before_relaxing_A": {"symbols": ["O", "O", "O", "O", "O", "O", "O", "O", "O", "O", "O", "O", "Al", "Y", "Y", "Al", "La", "La", "La", "La"], "cell": [[5.652, 0.0, 0.0], [0.0, 5.652, 0.0], [0.0, 0.0, 8.060562]], "positions": [[1.2717, 1.5543, -0.201528], [4.0977, 1.2717, 0.201528], [1.5543, 4.3803, -0.201528], [4.3803, 4.0977, 0.201528], [0.28258, 0.0, 2.015141], [2.54342, 2.826, 2.015141], [1.2717, 1.5543, 4.231809], [4.0977, 1.2717, 3.828753], [1.5543, 4.3803, 4.231809], [4.3803, 4.0977, 3.828753], [-0.28258, 0.0, 6.045422], [3.10858, 2.826, 6.045422], [0.0, 0.0, 0.0], [2.826, 2.826, 0.0], [0.0, 0.0, 4.030281], [2.826, 2.826, 4.030281], [2.826, 0.0, 2.015141], [0.0, 2.826, 2.015141], [2.826, 0.0, 6.045422], [0.0, 2.826, 6.045422]]}, "structure_after_relaxing_A": {"symbols": ["O", "O", "O", "O", "O", "O", "O", "O", "O", "O", "O", "O", "Al", "Y", "Y", "Al", "La", "La", "La", "La"], "cell": [[5.652, 0.0, 0.0], [0.0, 5.652, 0.0], [0.137636, 0.0, 8.125821]], "positions": [[1.202851, 1.550252, 7.713342], [4.145463, 1.099178, 0.40788], [1.644173, 4.552822, 7.717941], [4.586785, 4.101748, 0.41248], [0.556604, 0.134308, 1.884292], [2.338214, 2.960308, 2.178619], [1.388281, 1.726822, 4.470791], [3.960033, 1.275748, 3.650431], [1.829603, 4.376252, 4.47539], [4.401355, 3.925178, 3.655031], [5.233032, -0.134308, 6.24153], [3.451422, 2.691692, 5.947202], [-0.0, -0.0, -0.0], [2.826, 2.826, -0.0], [0.068818, -0.0, 4.062911], [2.894818, 2.826, 4.062911], [2.925121, -0.198075, 2.051218], [-0.030303, 2.627925, 2.011692], [2.864515, 0.198075, 6.074603], [0.167939, 3.024075, 6.114129]]}}, {"material": "KNbO₃", "is_an_ordered_model_of_an_alloy": false, "strains_along_the_cell_vectors_in_the_plane_percent": [0.0, 0.0], "principal_strains_in_the_plane_percent": [0.0, 0.0], "strain_along_the_growth_percent": 0.0, "mean_bonds_A": {"Nb–O": 1.998}, "mean_B_O_B_angles_degrees": {"in the plane": 180.0, "across the plane": 180.0}, "electronic_permittivity_r2scan": 5.73, "share_of_exact_exchange": 0.174, "orbitals_of_the_edges_r2scan": {"valence": {"O 2p": 1.0}, "conduction": {"Nb 4d": 1.0}}, "gap_eV": {"r²SCAN": 1.947, "HSE06": 2.828, "dielectric-dependent hybrid": 2.934, "that hybrid with spin–orbit coupling": 2.889}, "structure_before_relaxing_A": {"symbols": ["O", "O", "O", "O", "O", "O", "O", "O", "O", "O", "O", "O", "Nb", "Nb", "Nb", "Nb", "K", "K", "K", "K"], "cell": [[5.652, 0.0, 0.0], [0.0, 5.652, 0.0], [0.0, 0.0, 7.992]], "positions": [[1.2717, 1.5543, -0.199828], [4.0977, 1.2717, 0.199828], [1.5543, 4.3803, -0.199828], [4.3803, 4.0977, 0.199828], [0.28256, 0.0, 1.998], [2.54344, 2.826, 1.998], [1.2717, 1.5543, 4.195828], [4.0977, 1.2717, 3.796172], [1.5543, 4.3803, 4.195828], [4.3803, 4.0977, 3.796172], [-0.28256, 0.0, 5.994], [3.10856, 2.826, 5.994], [0.0, 0.0, 0.0], [2.826, 2.826, 0.0], [0.0, 0.0, 3.996], [2.826, 2.826, 3.996], [2.826, 0.0, 1.998], [0.0, 2.826, 1.998], [2.826, 0.0, 5.994], [0.0, 2.826, 5.994]]}, "structure_after_relaxing_A": {"symbols": ["O", "O", "O", "O", "O", "O", "O", "O", "O", "O", "O", "O", "Nb", "Nb", "Nb", "Nb", "K", "K", "K", "K"], "cell": [[5.652, 0.0, 0.0], [0.0, 5.652, 0.0], [0.0, 0.0, 7.992261]], "positions": [[1.413109, 1.412932, 7.992041], [4.239109, 1.413068, 0.00022], [1.412891, 4.238932, 7.992041], [4.238891, 4.239068, 0.00022], [-0.000508, -0.000347, 1.998065], [2.826508, 2.825653, 1.998065], [1.413109, 1.412932, 3.99635], [4.239109, 1.413068, 3.99591], [1.412891, 4.238932, 3.99635], [4.238891, 4.239068, 3.99591], [5.652508, 0.000347, 5.994196], [2.825492, 2.826347, 5.994196], [0.0, -0.0, 0.0], [2.826, 2.826, 0.0], [0.0, -0.0, 3.99613], [2.826, 2.826, 3.99613], [2.825328, -0.000307, 1.998065], [0.000672, 2.825693, 1.998065], [2.826672, 0.000307, 5.994196], [-0.000672, 2.826307, 5.994196]]}}], "superlattice": {"thicknesses_A": {"KNbO₃": 22.0, "LaAl₀.₅Y₀.₅O₃": 26.4}, "atoms_held": [1, 3, 6, 8, 11, 14, 17, 20, 23, 26, 29, 31, 34, 36, 39, 42, 45, 48, 51, 53, 56, 59, 63, 66, 70, 73, 76, 79, 82, 85, 89, 92, 95, 98, 102, 105, 108, 111, 115, 118], "structure_before_relaxing_A": {"symbols": ["O", "O", "O", "O", "O", "O", "O", "O", "O", "O", "O", "O", "O", "O", "O", "O", "O", "O", "O", "O", "O", "O", "O", "O", "O", "O", "O", "O", "O", "O", "O", "O", "O", "Nb", "Nb", "Nb", "Nb", "Nb", "Nb", "Nb", "Nb", "Nb", "Nb", "Nb", "K", "K", "K", "K", "K", "K", "K", "K", "K", "K", "K", "O", "O", "O", "O", "O", "O", "O", "O", "O", "O", "O", "O", "O", "O", "O", "O", "O", "O", "O", "O", "O", "O", "O", "O", "O", "O", "O", "O", "O", "O", "O", "O", "O", "O", "O", "O", "O", "O", "O", "Al", "Al", "Al", "Y", "Y", "Y", "Y", "Y", "Y", "Y", "Al", "Al", "Al", "La", "La", "La", "La", "La", "La", "La", "La", "La", "La", "La", "La", "La"], "cell": [[5.652, 0.0, 0.0], [0.0, 5.652, 0.0], [0.447317, 0.0, 48.387636]], "positions": [[1.860426, 1.412932, 48.387416], [1.413109, 1.412932, 7.992041], [1.413109, 1.412932, 15.984302], [4.239109, 1.413068, 7.992481], [4.239109, 1.413068, 15.984742], [1.860208, 4.238932, 48.387416], [1.412891, 4.238932, 7.992041], [1.412891, 4.238932, 15.984302], [4.238891, 4.239068, 7.992481], [4.238891, 4.239068, 15.984742], [5.651492, 5.651653, 1.998065], [5.651492, 5.651653, 9.990326], [5.651492, 5.651653, 17.982587], [2.826508, 2.825653, 1.998065], [2.826508, 2.825653, 9.990326], [2.826508, 2.825653, 17.982587], [1.413109, 1.412932, 3.99635], [1.413109, 1.412932, 11.988611], [1.413109, 1.412932, 19.980872], [4.239109, 1.413068, 3.99591], [4.239109, 1.413068, 11.988171], [4.239109, 1.413068, 19.980432], [1.412891, 4.238932, 3.99635], [1.412891, 4.238932, 11.988611], [1.412891, 4.238932, 19.980872], [4.238891, 4.239068, 3.99591], [4.238891, 4.239068, 11.988171], [4.238891, 4.239068, 19.980432], [5.652508, 0.000347, 5.994196], [5.652508, 0.000347, 13.986457], [2.825492, 2.826347, 5.994196], [2.825492, 2.826347, 13.986457], [2.825492, 2.826347, 21.978718], [-0.0, -0.0, 0.0], [5.652, -0.0, 7.992261], [5.652, -0.0, 15.984522], [2.826, 2.826, 7.992261], [2.826, 2.826, 15.984522], [5.652, -0.0, 3.99613], [5.652, -0.0, 11.988391], [5.652, -0.0, 19.980652], [2.826, 2.826, 3.99613], [2.826, 2.826, 11.988391], [2.826, 2.826, 19.980652], [2.825328, 5.651693, 1.998065], [2.825328, 5.651693, 9.990326], [2.825328, 5.651693, 17.982587], [5.652672, 2.825693, 1.998065], [5.652672, 2.825693, 9.990326], [5.652672, 2.825693, 17.982587], [2.826672, 0.000307, 5.994196], [2.826672, 0.000307, 13.986457], [5.651328, 2.826307, 5.994196], [5.651328, 2.826307, 13.986457], [5.651328, 2.826307, 21.978718], [1.099624, 1.550252, 23.597694], [1.23726, 1.550252, 31.723515], [1.374896, 1.550252, 39.849336], [4.179872, 1.099178, 24.418053], [4.317508, 1.099178, 32.543874], [4.455144, 1.099178, 40.669695], [4.145463, 1.099178, 0.40788], [1.540946, 4.552822, 23.602293], [1.678582, 4.552822, 31.728114], [1.816218, 4.552822, 39.853935], [4.621194, 4.101748, 24.422653], [4.75883, 4.101748, 32.548474], [4.896466, 4.101748, 40.674295], [4.586785, 4.101748, 0.41248], [0.591013, 0.134308, 25.894465], [0.728649, 0.134308, 34.020286], [0.866285, 0.134308, 42.146107], [2.372623, 2.960308, 26.188792], [2.510259, 2.960308, 34.314613], [2.647895, 2.960308, 42.440434], [1.42269, 1.726822, 28.480964], [1.560326, 1.726822, 36.606785], [1.697962, 1.726822, 44.732606], [3.994442, 1.275748, 27.660604], [4.132078, 1.275748, 35.786425], [4.269714, 1.275748, 43.912246], [1.864012, 4.376252, 28.485563], [2.001648, 4.376252, 36.611384], [2.139284, 4.376252, 44.737205], [4.435764, 3.925178, 27.665204], [4.5734, 3.925178, 35.791025], [4.711036, 3.925178, 43.916846], [5.129805, 5.517692, 22.125882], [5.267441, 5.517692, 30.251703], [5.405077, 5.517692, 38.377524], [5.542713, 5.517692, 46.503345], [3.485831, 2.691692, 29.957375], [3.623467, 2.691692, 38.083196], [3.761103, 2.691692, 46.209017], [5.686409, -0.0, 24.010173], [5.824045, -0.0, 32.135994], [5.961681, -0.0, 40.261815], [2.860409, 2.826, 24.010173], [2.998045, 2.826, 32.135994], [3.135681, 2.826, 40.261815], [2.826, 2.826, -0.0], [5.755227, -0.0, 28.073084], [5.892863, -0.0, 36.198905], [6.030499, -0.0, 44.324726], [2.929227, 2.826, 28.073084], [3.066863, 2.826, 36.198905], [3.204499, 2.826, 44.324726], [2.95953, 5.453925, 26.061391], [3.097166, 5.453925, 34.187212], [3.234802, 5.453925, 42.313033], [5.656106, 2.627925, 26.021865], [5.793742, 2.627925, 34.147686], [5.931378, 2.627925, 42.273507], [2.761288, 0.198075, 21.958955], [2.898924, 0.198075, 30.084776], [3.03656, 0.198075, 38.210597], [3.174196, 0.198075, 46.336418], [5.854348, 3.024075, 30.124302], [5.991984, 3.024075, 38.250123], [0.47762, 3.024075, 46.375944]]}, "structure_after_relaxing_A": {"symbols": ["O", "O", "O", "O", "O", "O", "O", "O", "O", "O", "O", "O", "O", "O", "O", "O", "O", "O", "O", "O", "O", "O", "O", "O", "O", "O", "O", "O", "O", "O", "O", "O", "O", "Nb", "Nb", "Nb", "Nb", "Nb", "Nb", "Nb", "Nb", "Nb", "Nb", "Nb", "K", "K", "K", "K", "K", "K", "K", "K", "K", "K", "K", "O", "O", "O", "O", "O", "O", "O", "O", "O", "O", "O", "O", "O", "O", "O", "O", "O", "O", "O", "O", "O", "O", "O", "O", "O", "O", "O", "O", "O", "O", "O", "O", "O", "O", "O", "O", "O", "O", "O", "Al", "Al", "Al", "Y", "Y", "Y", "Y", "Y", "Y", "Y", "Al", "Al", "Al", "La", "La", "La", "La", "La", "La", "La", "La", "La", "La", "La", "La", "La"], "cell": [[5.652, 0.0, 0.0], [0.0, 5.652, 0.0], [0.447317, 0.0, 48.387636]], "positions": [[1.502, 1.534051, 47.865389], [1.413109, 1.412932, 7.992041], [1.371416, 1.413145, 15.964761], [4.239109, 1.413068, 7.992481], [4.194344, 1.414854, 16.006477], [1.958013, 4.553455, 47.822026], [1.412891, 4.238932, 7.992041], [1.375785, 4.230104, 15.958743], [4.238891, 4.239068, 7.992481], [4.190668, 4.231253, 16.005164], [5.761836, 5.674695, 1.957051], [5.651492, 5.651653, 9.990326], [5.696795, 5.622539, 17.970046], [2.669281, 2.834996, 2.154928], [2.826508, 2.825653, 9.990326], [2.71662, 2.809008, 17.97744], [1.378579, 1.390615, 4.08075], [1.413109, 1.412932, 11.988611], [1.413596, 1.362358, 20.123017], [4.220112, 1.402473, 4.003618], [4.239109, 1.413068, 11.988171], [4.188368, 1.346803, 19.844564], [1.366573, 4.2446, 4.075852], [1.412891, 4.238932, 11.988611], [1.4851, 4.291988, 20.164174], [4.219303, 4.245275, 4.002795], [4.238891, 4.239068, 11.988171], [4.254971, 4.195413, 19.889665], [5.617077, -0.001227, 6.010371], [5.652508, 0.000347, 13.986457], [2.809348, 2.827589, 6.033796], [2.825492, 2.826347, 13.986457], [3.047581, 2.658146, 21.835977], [-0.10164, -0.003815, 0.021198], [5.652, 0.0, 7.992261], [5.766846, -0.001442, 16.005096], [2.826, 2.826, 7.992261], [2.92578, 2.82631, 15.957748], [5.77189, -0.007977, 4.059182], [5.652, 0.0, 11.988391], [5.591759, 0.111716, 20.034249], [2.945206, 2.818083, 4.017939], [2.826, 2.826, 11.988391], [2.831064, 2.947377, 19.936814], [2.84211, 5.63206, 2.110138], [2.825328, 5.651693, 9.990326], [2.831961, 5.672812, 17.943861], [5.66164, 2.794476, 2.10723], [5.652672, 2.825693, 9.990326], [5.666176, 2.839189, 17.957446], [2.853684, -0.002402, 6.0329], [2.826672, 0.000307, 13.986457], [5.6746, 2.823134, 6.035644], [5.651328, 2.826307, 13.986457], [5.689942, 2.920601, 22.067673], [1.292906, 1.412157, 23.770045], [1.23726, 1.550252, 31.723515], [1.380895, 1.548739, 39.820412], [4.276404, 1.114725, 24.341874], [4.317508, 1.099178, 32.543874], [4.455659, 1.102808, 40.627367], [3.944291, 0.995787, -0.013427], [1.624882, 4.567374, 23.716848], [1.678582, 4.552822, 31.728114], [1.814127, 4.546313, 39.829846], [4.626673, 4.182355, 24.433254], [4.75883, 4.101748, 32.548474], [4.890347, 4.104598, 40.637855], [4.6642, 3.938581, 0.010293], [0.592555, 0.099557, 25.969997], [0.728649, 0.134308, 34.020286], [0.867768, 0.134425, 42.056278], [2.406085, 2.978066, 26.211474], [2.510259, 2.960308, 34.314613], [2.650263, 2.956182, 42.379504], [1.442349, 1.742832, 28.48969], [1.560326, 1.726822, 36.606785], [1.680492, 1.724208, 44.611673], [4.016466, 1.29534, 27.659345], [4.132078, 1.275748, 35.786425], [4.261808, 1.27514, 43.847818], [1.884317, 4.390675, 28.502308], [2.001648, 4.376252, 36.611384], [2.126386, 4.380003, 44.60678], [4.463579, 3.932665, 27.677991], [4.5734, 3.925178, 35.791025], [4.71279, 3.911691, 43.853785], [5.349198, 5.64052, 21.922149], [5.267518, 5.521064, 30.270555], [5.405077, 5.517692, 38.377524], [5.560067, 5.528579, 46.317981], [3.500871, 2.697043, 29.965056], [3.623467, 2.691692, 38.083196], [3.695939, 2.703811, 46.119641], [5.790335, -0.008034, 24.136869], [5.824045, 0.0, 32.135994], [5.959107, 0.000899, 40.219343], [2.898713, 2.829983, 24.053525], [2.998045, 2.826, 32.135994], [3.137576, 2.825306, 40.227432], [2.784077, 2.8709, -0.024433], [5.765439, 0.018111, 28.105659], [5.892863, 0.0, 36.198905], [6.035507, -0.004456, 44.192297], [2.95434, 2.842864, 28.085809], [3.066863, 2.826, 36.198905], [3.183147, 2.834142, 44.241871], [2.982245, 5.489896, 26.055876], [3.097166, 5.453925, 34.187212], [3.227066, 5.452083, 42.246157], [5.700695, 2.67138, 26.018429], [5.793742, 2.627925, 34.147686], [5.937916, 2.628849, 42.210761], [2.72843, 0.17471, 22.127823], [2.905651, 0.203922, 30.094488], [3.03656, 0.198075, 38.210597], [3.176499, 0.240094, 46.198971], [5.862932, 3.033244, 30.124531], [5.991984, 3.024075, 38.250123], [0.407995, 3.019303, 46.224811]]}}, "run_times": ["r²SCAN relaxation of a strained layer in the DFT code, 4 runs (20 atoms): 16 to 53 s each on 16 vCPUs (AMD EPYC, Intel Xeon).", "r²SCAN bands and permittivity of a strained layer in the DFT code, 2 runs (20 atoms): 53 to 78 s each on 16 vCPUs (AMD EPYC, Intel Xeon).", "r²SCAN, HSE06, dielectric-dependent hybrid and spin–orbit levels of a strained layer in the DFT code, 2 runs (20 atoms): 92 to 167 s each on 16 vCPUs (AMD EPYC).", "r²SCAN relaxation of the superlattice (120 atoms): 244 s on 16 vCPUs (AMD EPYC)."]}